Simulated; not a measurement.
{"formula": "ZrCuGa5", "space_group": "P4/mmm", "property": "relaxed structure and formation energy", "method": {"name": "r²SCAN", "program": "dft", "known_error": "On alloys and other crystals with few anions or none in our tests, it missed measured formation enthalpies by 0.05 eV per atom and volumes by 1.5% on average. Its competing phases and elements may have used any of our builds. Put on one zero, their energies agreed within 0.13 meV per atom in nine of ten, but about one magnetic run in fifty ended in another state."}, "notes": ["A learned potential took the relaxation's first steps, and DFT finished it. No distortion of lower symmetry was looked for, except any that an order of spins or orbitals brings, so the crystal may be unstable against one.", "The hull is built from a list of measured and predicted phases of these elements, in the same method. Most of those were relaxed by a learned potential and then loosely by DFT, which in a few left the potential's cell as it was.", "In our tests the cohesive energies of 22 transition metals missed by 0.4 eV per atom on average, and a compound carries its elements' errors in proportion.", "The states at the Fermi level are averaged over about 0.1 eV.", "A label such as Ga1 counts that element's sites, in the structure's order.", "The formation energy is relative to ω-Zr (lower in r²SCAN than its usual form), fcc Cu and α-Ga.", "Our list of phases has no other structure of this formula, so none was compared."], "structure": {"cell": {"a": 4.221, "c": 6.566}, "sites": [["Zr", "1a", 0, 0, 0], ["Cu", "1b", 0, 0, 0.5], ["Ga", "1c", 0.5, 0.5, 0], ["Ga", "4i", 0, 0.5, 0.2986]], "relaxed_in": "r²SCAN", "before_relaxation": {"source": "a calculated one from the Alexandria database", "space_group": "P4/mmm", "cell": {"a": 4.255, "c": 6.691}, "sites": [["Zr", "1a", 0, 0, 0], ["Cu", "1b", 0, 0, 0.5], ["Ga", "1c", 0.5, 0.5, 0], ["Ga", "4i", 0, 0.5, 0.2982]]}}, "values": {"formation_energy_eV_per_atom": -0.259, "energy_above_hull_meV_per_atom": 81, "cohesive_energy_eV_per_atom": 3.66, "band_gap_eV": 0.0, "states_at_fermi_level_per_eV_per_atom": 0.35, "unenhanced_sommerfeld_coefficient_mJ_per_K2_per_mol_of_atoms": 0.81, "density_g_per_cm3": 7.15, "volume_Å3_per_atom": 16.71, "magnetic_order": "none", "dimensions_of_bonding": 3, "is_polar": false, "nearest_neighbours_Å": {"Cu–Ga": 2.49, "Ga–Ga": 2.64, "Zr–Ga": 2.88}, "neighbours": {"Zr": "12 Ga (8 at 2.88 and 4 at 2.98 Å) and 2 Cu at 3.28 Å", "Cu": "8 Ga at 2.49 Å and 2 Zr at 3.28 Å", "Ga1": "8 Ga at 2.88 Å and 4 Zr at 2.98 Å [cuboctahedron]", "Ga2": "2 Cu at 2.49 Å, 7 Ga (1 at 2.64, 2 at 2.88 and 4 at 2.98 Å) and 2 Zr at 2.88 Å"}, "lowest_mixture_of_other_formulas": [{"formula": "ZrGa3", "space_group": "I4/mmm", "share_of_atoms": 0.571, "formation_energy_eV_per_atom": -0.521, "structure_is_from": "the Materials Project"}, {"formula": "CuGa2", "space_group": "Fm-3m", "share_of_atoms": 0.429, "formation_energy_eV_per_atom": -0.099, "structure_is_by_analogy": true}], "energy_above_that_mixture_meV_per_atom": 81}, "notes_on_the_results": {"notes": ["The CuGa₂ in the mixture lies 21 meV per atom below a measured form, which is in space group P4/mmm (COD 1524302).", "No lower state came from starting with parallel or opposed spins."]}, "run_times": {"relaxation_and_ground_state": ["The learned potential PET-MAD, first guess at the structure, which DFT may not use (7 atoms): 14 s on 4 vCPUs (AMD EPYC).", "r²SCAN single point, 10 runs: from 6 s (7 atoms, 294 k-points, light settings) to 22 s (14 atoms, 144 k-points, spin-polarised, light settings) on 4 vCPUs (AMD EPYC), summing to 2.0 min.", "r²SCAN relaxation (7 atoms, 384 k-points, 10 steps): 23 s on 4 vCPUs (AMD EPYC).", "r²SCAN relaxation (7 atoms, 720 k-points, 5 steps): 9 s on 16 vCPUs (AMD EPYC).", "r²SCAN single point with band energies (7 atoms, 384 k-points, bands at 186 k-points): 13 s on 4 vCPUs (AMD EPYC).", "Together these used 14 vCPU-minutes."]}}